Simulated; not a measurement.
{"material": "amorphous Al₅₇B₄₃ oxide", "family": "silicate glasses and oxynitrides", "design": {"base": "Al", "second": "B", "second_percent": 43, "third": null, "third_percent": 0, "fourth": null, "fourth_percent": 0, "nitrogen": 0}, "nominal_atomic_percent": {"Al": 22.8, "B": 17.2, "O": 60.0}, "method": "One cell of this glass, which learned potentials quenched from the melt and DFT then relaxed. One cell's values scatter about the glass's. Springs kept the hot anions from pairing. So fast a quench leaves more disorder than a real glass has, and the composition may really crystallise or unmix. VASP then calculated the cells in r²SCAN+rVV10 at one k-point, without spin. A cell counts as relaxed if no force is over 0.15 eV/Å. A learned potential proposes how the ions follow a strain or a field, and directions in which it slides are pinned. That can leave one cell's modulus a fifth too high. The moduli are Voigt's averages, an upper bound. Neighbours are counted within 1.32 times the cation's usual distance to its three nearest anions, and their means are over the cations. The mean bond length averages each kind of bond's median. The formation energy is from the elements' crystals and molecules, whose runs had their own cutoff and k-meshes, with no correction. The electrons' responses are plain r²SCAN's. The spectrum is of independent electrons on a finer mesh, with the empty bands raised by HSE06's shift. Tauc's line is fitted where α is 30,000 to 200,000 per cm, and no gap is given where it ends well below the cells' lowest transitions. The index is at 633 nm, from ε∞ in a finite field, with that spectrum's dispersion.", "check_against_measurements": {"summary": "Against measurements on dense films and bulk glasses of oxides and oxynitrides, this method's mean error, and its root-mean-square error in a change, were: density 1% low and 5% (45 cases); Young's modulus 18% low and 21% (29 cases); index 1% high and 3% (34 cases); dielectric constant κ 3% low and 37% (76 cases); Tauc gap 13% low and 23% (31 cases, and 1 with no value). Over amorphous materials of all sorts, they were 1% high and 2% for 50 bond lengths, and 1% high and 13% for 53 coordination numbers. No formation energy or thermal conductivity was compared.", "properties": {"density": {"bar": "met", "least_change_taken_as_resolved": "12%"}, "Young's modulus": {"bar": "missed, with an error in a change of 21% (23% among films), against a bar of 11% and 64% for predicting no change", "least_change_taken_as_resolved": "26%"}, "refractive index": {"bar": "missed, with an error in a change of 4.1% among films, against a bar of 3.5% and 19% for predicting no change", "least_change_taken_as_resolved": "7%"}, "dielectric constant κ": {"bar": "missed, with an error in a change of 37% (45% among films), against a bar of 15% and 90% for predicting no change", "least_change_taken_as_resolved": "45%"}, "Tauc gap": {"bar": "missed, with an error in a change of 23%, against a bar of 9% and 39% for predicting no change", "least_change_taken_as_resolved": "26%"}, "mean bond length": {"bar": "missed, with an error in a change of 2.7% among films, against a bar of 2% and 22% for predicting no change", "least_change_taken_as_resolved": "4%"}, "mean coordination number": {"bar": "missed, with an error in a change of 13% (15% among films), against a bar of 10% and 69% for predicting no change", "least_change_taken_as_resolved": "17%"}}}, "atoms_in_the_cell": {"Al": 22, "B": 18, "O": 60}, "density_g_per_cm3": 2.631, "youngs_modulus_gpa": 96.026, "mean_coordination": 4.0, "mean_bond_length_angstrom": 1.685, "formation_energy_ev_per_atom": -2.896, "static_dielectric_constant": 6.126, "refractive_index": 1.588, "tauc_gap_ev": 6.77, "bulk_modulus_gpa": 76.322, "shear_modulus_gpa": 37.21, "electronic_dielectric_constant": 2.491, "hse06_gap_between_levels_at_gamma_ev": 5.962, "failures": [], "structure_from_the_learned_potential": {"cubic_cell_side_angstrom": 10.344, "positions_angstrom": {"Al": [[4.257, 1.726, 0.34], [9.44, 7.915, 6.39], [1.902, 9.465, 7.957], [3.933, 1.54, 7.85], [0.64, 5.742, 4.938], [3.958, 2.761, 4.833], [1.625, 10.068, 0.6], [6.787, 7.884, 6.891], [0.251, 7.819, 9.146], [9.483, 6.989, 2.929], [2.333, 4.177, 7.155], [4.429, 6.261, 8.589], [7.814, 0.016, 5.115], [6.249, 5.885, 3.744], [5.353, 9.714, 8.757], [9.774, 3.508, 6.45], [8.532, 9.703, 2.512], [6.479, 4.931, 0.335], [6.925, 1.686, 0.257], [7.311, 5.264, 6.931], [3.962, 7.4, 3.25], [8.848, 3.218, 9.127]], "B": [[1.697, 2.386, 3.403], [9.132, 0.793, 0.353], [5.562, 3.401, 2.424], [6.43, 8.231, 3.85], [2.317, 3.923, 1.308], [5.864, 1.29, 6.465], [9.909, 1.546, 4.285], [1.04, 1.845, 7.862], [2.635, 9.113, 4.942], [1.037, 9.187, 3.166], [8.271, 5.015, 4.468], [3.898, 8.323, 6.866], [3.448, 5.498, 5.014], [1.711, 5.972, 2.162], [6.339, 7.568, 9.574], [10.01, 5.501, 10.306], [8.786, 7.588, 0.675], [3.923, 4.01, 9.537]], "O": [[9.01, 0.538, 3.919], [0.854, 4.657, 6.4], [5.088, 3.174, 3.64], [0.662, 5.945, 3.078], [8.08, 0.615, 1.313], [4.96, 7.711, 9.626], [8.563, 1.486, 9.64], [1.658, 5.09, 1.103], [9.433, 4.518, 4.885], [1.614, 8.839, 9.638], [0.914, 0.55, 7.936], [8.11, 5.833, 3.374], [2.83, 9.154, 6.324], [0.432, 8.295, 7.455], [3.511, 4.296, 5.728], [4.599, 1.876, 6.196], [8.248, 6.748, 7.027], [8.159, 8.053, 1.827], [6.803, 1.311, 5.539], [2.475, 2.002, 4.431], [10.078, 8.761, 2.896], [3.247, 3.498, 0.42], [3.714, 8.789, 4.216], [5.579, 2.416, 1.445], [4.442, 2.712, 9.079], [2.311, 2.412, 7.504], [9.605, 4.237, 10.321], [9.178, 8.349, 10.006], [3.584, 10.237, 8.392], [8.133, 9.136, 6.28], [6.853, 8.55, 8.72], [4.913, 5.003, 9.89], [3.4, 7.277, 7.529], [0.398, 1.986, 3.289], [7.07, 9.439, 3.698], [2.813, 0.916, 0.519], [5.722, 7.553, 2.838], [5.181, 8.751, 6.839], [5.866, 0.82, 7.723], [5.861, 6.087, 7.468], [6.55, 7.446, 4.955], [1.883, 9.387, 2.184], [7.199, 3.438, 10.056], [0.008, 0.423, 0.617], [5.606, 0.538, 10.186], [1.371, 9.332, 4.505], [0.035, 2.769, 8.043], [2.356, 6.256, 5.009], [0.301, 6.105, 9.291], [4.488, 5.891, 4.213], [7.046, 6.557, 10.188], [9.821, 2.005, 5.536], [7.064, 4.838, 5.138], [2.774, 6.761, 2.228], [6.09, 4.682, 2.148], [9.495, 6.392, 1.037], [8.312, 3.931, 7.49], [9.898, 7.136, 4.898], [3.19, 4.804, 8.53], [2.233, 3.27, 2.498]]}}, "structure_relaxed_by_dft": {"cubic_cell_side_angstrom": 10.334, "positions_angstrom": {"Al": [[4.26, 1.724, 0.355], [9.423, 7.914, 6.379], [1.899, 9.447, 7.939], [3.927, 1.541, 7.853], [0.632, 5.749, 4.938], [3.968, 2.775, 4.846], [1.636, 10.053, 0.59], [6.773, 7.877, 6.87], [0.252, 7.812, 9.135], [9.468, 6.979, 2.925], [2.327, 4.18, 7.156], [4.417, 6.262, 8.587], [7.798, 0.028, 5.108], [6.23, 5.876, 3.739], [5.347, 9.703, 8.759], [9.759, 3.506, 6.438], [8.507, 9.691, 2.514], [6.482, 4.928, 0.344], [6.922, 1.678, 0.256], [7.291, 5.26, 6.931], [3.948, 7.393, 3.22], [8.832, 3.212, 9.11]], "B": [[1.722, 2.366, 3.407], [9.138, 0.784, 0.329], [5.572, 3.387, 2.435], [6.405, 8.224, 3.848], [2.314, 3.908, 1.316], [5.875, 1.313, 6.477], [9.915, 1.532, 4.27], [1.038, 1.841, 7.851], [2.626, 9.117, 4.929], [1.028, 9.179, 3.151], [8.254, 5.011, 4.465], [3.892, 8.324, 6.857], [3.43, 5.509, 5.008], [1.696, 5.953, 2.151], [6.346, 7.566, 9.562], [10.014, 5.483, 10.3], [8.763, 7.573, 0.671], [3.927, 4.01, 9.54]], "O": [[8.991, 0.542, 3.909], [0.852, 4.656, 6.394], [5.106, 3.16, 3.656], [0.659, 5.941, 3.082], [8.085, 0.607, 1.3], [4.962, 7.719, 9.616], [8.549, 1.477, 9.61], [1.615, 5.052, 1.1], [9.419, 4.521, 4.888], [1.618, 8.826, 9.622], [0.915, 0.543, 7.912], [8.093, 5.833, 3.373], [2.819, 9.154, 6.311], [0.427, 8.284, 7.442], [3.498, 4.304, 5.729], [4.612, 1.914, 6.217], [8.235, 6.741, 7.011], [8.137, 8.045, 1.821], [6.815, 1.337, 5.546], [2.494, 1.99, 4.446], [10.055, 8.756, 2.884], [3.261, 3.499, 0.437], [3.701, 8.765, 4.206], [5.586, 2.396, 1.459], [4.446, 2.708, 9.08], [2.312, 2.417, 7.507], [9.608, 4.215, 10.306], [9.163, 8.334, 9.988], [3.581, 10.225, 8.385], [8.119, 9.13, 6.268], [6.852, 8.545, 8.699], [4.92, 5.008, 9.886], [3.39, 7.284, 7.533], [0.431, 1.933, 3.269], [7.053, 9.432, 3.703], [2.816, 0.92, 0.55], [5.708, 7.538, 2.829], [5.176, 8.751, 6.824], [5.867, 0.817, 7.727], [5.846, 6.094, 7.462], [6.524, 7.436, 4.954], [1.879, 9.339, 2.162], [7.191, 3.431, 10.051], [0.031, 0.428, 0.584], [5.6, 0.531, 10.182], [1.361, 9.356, 4.49], [0.029, 2.768, 8.033], [2.341, 6.272, 5.015], [0.316, 6.099, 9.285], [4.465, 5.883, 4.188], [7.051, 6.552, 10.179], [9.841, 2.008, 5.519], [7.041, 4.836, 5.137], [2.777, 6.723, 2.196], [6.09, 4.675, 2.15], [9.486, 6.379, 1.04], [8.295, 3.925, 7.479], [9.872, 7.139, 4.886], [3.187, 4.804, 8.528], [2.25, 3.274, 2.52]]}}, "run_times": ["melt and quench on the learned potential PET-MAD-S 1.6 (with VASP's single points, to correct its pressure), 6 runs (100 atoms): 3,861 to 6,778 s each on 4 vCPUs (AMD EPYC, Intel Xeon).", "r²SCAN+rVV10 relaxation in VASP, 6 runs (100 atoms): 198 to 690 s each on 16 vCPUs (AMD EPYC, Intel Xeon).", "r²SCAN response to a field in VASP, 4 runs (100 atoms): 452 to 855 s each on 16 vCPUs (AMD EPYC, Intel Xeon).", "r²SCAN+rVV10 force constants in VASP, 4 runs (100 atoms): 410 to 1,326 s each on 16 vCPUs (AMD EPYC, Intel Xeon).", "r²SCAN+rVV10 elastic constants in VASP, with no result: 760 s on 16 vCPUs (AMD EPYC).", "HSE06 levels in VASP, 4 runs (100 atoms): 92 to 147 s each on 16 vCPUs (AMD EPYC, Intel Xeon).", "r²SCAN optical spectrum in VASP, 4 runs (100 atoms): 295 to 477 s each on 16 vCPUs (AMD EPYC, Intel Xeon).", "r²SCAN+rVV10 elastic constants in VASP, 5 runs (100 atoms): 576 to 906 s each on 16 vCPUs (AMD EPYC, Intel Xeon)."]}